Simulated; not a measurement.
{"formula": "CsLu7S11", "space_group": "Cmce", "property": "the gap and the moments in HISS, a hybrid with two range separations", "method": {"name": "a middle-range hybrid, starting from the crystal as relaxed in r²SCAN+rVV10", "program": "dft", "run_in": "HISS", "in_general": "HISS has exact exchange only at middle range (Lucero et al., 2012). Spin–orbit coupling and zero-point motion are left out. Allowing for those, in our tests it usually beat HSE06 in main-group semiconductors above 1.5 eV (tetrahedral ones mostly within 0.3), copper and silver halides, and wide-gap ionic crystals, though there it stays too narrow. Narrower gaps were too wide, and transition-metal oxides' by up to 3 eV. The DFT code gives the levels and the moments, and our own scripts find the band edges among them.", "caveats": ["The authors of HISS fitted its three parameters partly to the band gaps of a small set of solids, and this crystal may have been among them."]}, "notes": ["The DFT code calculated the crystal as relaxed in r²SCAN+rVV10, with no atom moved, in HISS, which has exact exchange only at middle range, on PBE: at most 36%, where two electrons are 0.8 Å apart, and none where they meet or are far apart."], "values": {"band_gap_by_HISS_in_eV": 3.22, "excess_of_the_least_direct_gap_over_the_band_gap_by_HISS_in_eV": 0.08}, "structure": {"cell": {"a": 15.157, "b": 13.294, "c": 18.701}, "sites": [["Cs", "8f", 0, 0.0884, 0.0921], ["Lu", "8c", 0.25, 0.25, 0], ["Lu", "8d", 0.3764, 0, 0], ["Lu", "8f", 0, 0.0964, 0.6755], ["Lu", "16g", 0.127, 0.1742, 0.3269], ["Lu", "16g", 0.2434, 0.0797, 0.8409], ["S", "8e", 0.25, 0.2628, 0.25], ["S", "8f", 0, 0.0742, 0.4097], ["S", "8f", 0, 0.2377, 0.2464], ["S", "16g", 0.1263, 0.1612, 0.5824], ["S", "16g", 0.1277, 0.1727, 0.9166], ["S", "16g", 0.1294, 0.002, 0.7453], ["S", "16g", 0.2447, 0.0861, 0.4175]], "relaxed_in": "r²SCAN+rVV10", "starting_structure": "a measured one from the Crystallography Open Database"}, "notes_on_the_results": {"notes": ["Band gap (HISS): 3.22 eV, indirect, from Γ to the zone-boundary point k = (1, 0, 0). The least direct gap is 3.30 eV, at the zone-boundary point k = (1, 0, 0). r²SCAN+rVV10's own gap is 2.16 eV, and its least direct gap is 2.25 eV. Here k is in the reciprocal axes of the conventional cell."]}, "run_times": {"this_calculation": ["HISS single point (76 atoms, 4 k-points): 14 min on 32 vCPUs (AMD EPYC)."]}}